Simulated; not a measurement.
{"formula": "BaSrCu2S2F2", "space_group": "P4mm", "property": "infrared spectrum", "method": {"name": "r²SCAN, from the harmonic vibrations at Γ and the Born charges", "program": "dft", "known_error": "In our tests of r²SCAN on 200 measured infrared and Raman lines of 41 crystals, half of the frequencies were within 1.6% and nine in ten within 7%, soft ones worst, but no intensity was compared with a measurement."}, "notes": ["By symmetry, the optical modes are 2B1, seen in Raman spectra alone; and 5A1 + 7E, seen in both Raman and infrared spectra.", "Only a few kinds of bond are examined in naming a mode's motion, so it may also stretch others.", "The lines are at their harmonic, transverse frequencies. Stability away from Γ wasn't calculated. Intensities are areas, averaged over directions and for a mole of the formula as it's written. A relative one has the largest as 100, and is null where symmetry forbids the line. Brackets give the direction of the field that is absorbed. Only the main shares of the kinetic energy are given.", "The remaining notes are on the crystal's structure and ground state.", "r²SCAN puts Cu's and Ag's filled d levels too high, so such a compound's gap is typically 0.6 to 1.1 eV too narrow, and can close."], "structure": {"cell": {"a": 4.012, "c": 8.879}, "sites": [["Ba", "1a", 0, 0, 0], ["Sr", "1b", 0.5, 0.5, 0.3485], ["Cu", "2c", 0.5, 0, 0.6664], ["S", "1a", 0, 0, 0.5169], ["S", "1b", 0.5, 0.5, 0.8195], ["F", "2c", 0.5, 0, 0.1887]], "relaxed_in": "r²SCAN", "starting_structure": "a calculated one from the Open Quantum Materials Database"}, "values": {"infrared_active_lines": 12, "strongest_line_cm-1": 152, "its_intensity_km_per_mol": 819, "total_intensity_km_per_mol": 2174, "highest_polar_longitudinal_frequency_cm-1": 387, "lines": [{"frequency_cm-1": 58, "symmetry": "E (⊥ c)", "relative_intensity": 0, "raman_active": true, "kinetic_energy": "Cu 85%"}, {"frequency_cm-1": 68, "symmetry": "E (⊥ c)", "relative_intensity": 0, "raman_active": true, "kinetic_energy": "Cu 65%, Ba 19%"}, {"frequency_cm-1": 94, "symmetry": "B1", "relative_intensity": null, "raman_active": true, "kinetic_energy": "Cu 100%"}, {"frequency_cm-1": 96, "symmetry": "E (⊥ c)", "relative_intensity": 0, "raman_active": true, "kinetic_energy": "Sr 54%, Ba 38%"}, {"frequency_cm-1": 109, "symmetry": "A1 (∥ c)", "relative_intensity": 4, "raman_active": true, "kinetic_energy": "Cu 55%, Ba 26%"}, {"frequency_cm-1": 152, "symmetry": "E (⊥ c)", "relative_intensity": 100, "raman_active": true, "kinetic_energy": "S 85%", "motion": "stretches Cu–S"}, {"frequency_cm-1": 159, "symmetry": "A1 (∥ c)", "relative_intensity": 40, "raman_active": true, "kinetic_energy": "S 68%, Cu 16%", "motion": "stretches Cu–S"}, {"frequency_cm-1": 168, "symmetry": "A1 (∥ c)", "relative_intensity": 2, "raman_active": true, "kinetic_energy": "Sr 61%, Ba 31%"}, {"frequency_cm-1": 224, "symmetry": "E (⊥ c)", "relative_intensity": 54, "raman_active": true, "kinetic_energy": "F 76%", "motion": "stretches Sr–F"}, {"frequency_cm-1": 226, "symmetry": "B1", "relative_intensity": null, "raman_active": true, "kinetic_energy": "F 100%", "motion": "stretches Sr–F"}, {"frequency_cm-1": 228, "symmetry": "E (⊥ c)", "relative_intensity": 9, "raman_active": true, "kinetic_energy": "S 78%", "motion": "stretches Cu–S"}, {"frequency_cm-1": 274, "symmetry": "A1 (∥ c)", "relative_intensity": 0, "raman_active": true, "kinetic_energy": "S 95%", "motion": "stretches Cu–S"}, {"frequency_cm-1": 304, "symmetry": "E (⊥ c)", "relative_intensity": 0, "raman_active": true, "kinetic_energy": "F 97%", "motion": "stretches Sr–F"}, {"frequency_cm-1": 310, "symmetry": "A1 (∥ c)", "relative_intensity": 54, "raman_active": true, "kinetic_energy": "F 81%", "motion": "stretches Sr–F"}]}, "ground_state": {"method": "r²SCAN", "program": "dft", "energy_above_hull_meV_per_atom": 8, "magnetic_order": "none"}, "notes_on_the_results": {"notes": ["The Born charges, as means over directions and each element's atoms, are 2.90 for Ba, 2.84 for Sr, 0.76 for Cu, −2.00 for S and −1.63 for F. A line's dipole needn't follow from the mean Born charges, since their principal values run from 0.25 to 1.07 for Cu, from −2.38 to −1.30 for S and from −2.26 to −1.26 for F."]}, "run_times": {"this_property": ["r²SCAN DFPT Γ-point phonons, permittivity and Born charges with their ground state (8 atoms, 100 k-points, further k-points of its own for the field's response): 37 s on 16 vCPUs (Intel Xeon)."]}}